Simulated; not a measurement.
{"formula": "MgNiCo3O8", "space_group": "R-3m", "property": "a calculation that gave no result", "of": {"calculation": "magnetocrystalline anisotropy", "settings": {"functional": "r2SCAN", "self-consistent": false}}, "method": {"name": "magnetocrystalline anisotropy, for the crystal as relaxed in r²SCAN+U (U = 2.4 eV on Ni and 2.3 eV on Co)", "program": "dft"}, "notes": ["The remaining notes are on the crystal's structure and ground state.", "In our tests on oxides, the gap in r²SCAN with a U missed measured ones by 0.5 eV on average, and was about as often too wide as too narrow.", "r²SCAN+U can choose the wrong magnetic order, or give one to a crystal that really has none."], "caution": "The crystal's structure or ground state is in some doubt; see the notes after the results.", "structure": {"cell": {"a": 5.721, "c": 14.295}, "sites": [["Mg", "3a", 0, 0, 0], ["Ni", "3b", 0, 0, 0.5], ["Co", "9e", 0.5, 0, 0], ["O", "6c", 0, 0, 0.2665], ["O", "18h", 0.1535, 0.8465, 0.5978]], "relaxed_in": "r²SCAN+U (U = 2.4 eV on Ni and 2.3 eV on Co)", "starting_structure": "a calculated one from the Materials Project"}, "ground_state": {"method": "r²SCAN+U", "program": "dft", "energy_above_hull_meV_per_atom": 111, "magnetic_order": "ferrimagnetic"}, "notes_on_the_results": {"notes": ["The anisotropy is not settled, since the spins' response to spin–orbit coupling comes out unstable. An unstable response may be the method's fault, or the calculated collinear order may be no minimum.", "The remaining notes are on the crystal's structure and ground state.", "Another structure of this formula, one from the Materials Project in space group R3m, lies 31 meV per atom below the crystal."]}, "run_times": {"this_calculation": ["r²SCAN single point with force-theorem magnetic anisotropy, stopped by an error, 3 runs (13 atoms, 4×4×4 k-mesh, spin-polarised): 35 to 57 s each on 16 vCPUs (AMD EPYC), summing to 2.4 min."]}}